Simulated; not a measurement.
{"formula": "Y2Sc5Zr", "space_group": "Pbam", "property": "a calculation that gave no result", "of": {"calculation": "the spins' linear response", "settings": {"transition": "Néel", "functional": "r2SCAN"}}, "method": {"name": "the spins' linear response, for the crystal as relaxed in r²SCAN", "program": "dft"}, "caution": "The crystal's structure or ground state is in some doubt; see the notes after the results.", "structure": {"cell": {"a": 6.701, "b": 13.369, "c": 4.763}, "sites": [["Y", "4g", 0.2471, 0.3782, 0], ["Sc", "2b", 0, 0, 0.5], ["Sc", "4g", 0.2416, 0.6224, 0], ["Sc", "4h", 0.0019, 0.255, 0.5], ["Zr", "2d", 0, 0.5, 0.5]], "relaxed_in": "r²SCAN", "starting_structure": "a calculated one from the Alexandria database"}, "ground_state": {"method": "r²SCAN", "program": "dft", "energy_above_hull_meV_per_atom": 111, "magnetic_order": "antiferromagnetic", "kind_of_order_is_decided_in_this_method": false}, "notes_on_the_results": {"notes": ["The calculation in r²SCAN gave no ordering temperature. The response couldn't be completed, as happens where a moment dies on the finer mesh or the state is unstable, so there are no values.", "The remaining notes are on the crystal's structure and ground state.", "The magnetic order is undecided, since the lowest states are too close to rank with confidence. DFT often gives a metal weak moments that the real one lacks, so this one's may not be real."]}, "run_times": {"this_calculation": ["r²SCAN single point (16 atoms, 32 k-points, spin-polarised, light settings): 75 s on 4 vCPUs (Intel Xeon).", "r²SCAN single point with exchange couplings, stopped by an error (16 atoms, 216 k-points, spin-polarised): 7.0 min on 16 vCPUs (AMD EPYC).", "Together these used 1.9 vCPU-hours."]}}